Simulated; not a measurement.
{"material": "amorphous SiO₂/largely crystalline HfO₂ with an oxide layer of 75% Ti and 25% Te", "family": "dipole layers between amorphous silica and largely crystalline hafnia", "design": {"dopant": "Ti", "codopant": "Te", "share": 25}, "added_cations_1e14_per_cm2": {"Te": 1.81, "Ti": 5.44}, "method": "Learned potentials made this structure. NEP89 quenched the two films, and PET-MAD relaxed them, and then, with every mass set to 25 u, melted the middle of the stack at 5000 K, held it at 3200 K for 4.5 ps, cooled it to 1400 K in 9 ps and then to 100 K, and relaxed it. r²SCAN at 500 eV (PAW, Γ point, dipole correction) then relaxed it for up to 12 steps, towards 0.12 eV/Å. Atoms tagged 0 stayed where the potentials put them, and those tagged 2 moved as one body. The undoped stacks' and crystalline oxides' values were calculated beforehand in the DFT code, with the same PAW files. A threshold shift is the vacuum step of a blank, which is the same stack with a layer of HfO₂, less this stack's.", "check_against_measurements": "This method missed its check: for six elements, differences between mean shifts were 0.32 V off, where 0.25 was allowed and predicting no change gives 0.44. That supports a large change's direction, and not its size. The other quantities are unchecked. No measured shift was compared for Te. Measured with Ti alone, in other stacks: about +0.25 V for 1 nm of its oxide (Maeng et al., Applied Physics Letters 96, 082905, 2010).", "limits": "There is no silicon channel, gate metal or fixed charge, and the layer was put at the interface by hand. The potentials have no explicit long-range electrostatics. PET-MAD's energies favour large dipoles more than r²SCAN's do, so it probably exaggerates differences between layers. The slab's free faces can set its gap. The melt's height is fixed by an assumed volume for each oxide, which the added thickness mostly repeats.", "note": "This is one small glass. Its step scatters from glass to glass by 0.6 to 1.2 V, depending on the layer, so only the mean of many is a prediction. A state's shares are as the DFT code divides it among the atoms, and another division would give other shares.", "zero_of_the_shifts": "The blank only adds HfO₂ to HfO₂, which should shift nothing, yet its vacuum step lies 0.26 ± 0.05 V from that of the stack with no layer, for an unknown cause. So the zero of these shifts is unsure by about that much, and those from the blank were mostly more negative than the measured ones.", "threshold_shift_of_all_cells_V": {"mean": -0.373, "standard_error": 0.063, "cells": 126, "mean_from_the_stack_with_no_layer": -0.104}, "r2SCAN": {"vacuum_step_hafnia_less_silica_eV": -0.695, "slab_gap_eV": 3.053, "highest_filled_state_shares": {"O": 0.95, "Si": 0.0, "Hf": 0.05, "Ti": 0.0, "Te": 0.0}, "lowest_empty_state_shares": {"O": 0.2, "Si": 0.0, "Hf": 0.02, "Ti": 0.72, "Te": 0.06}, "threshold_shift_V": -0.281, "largest_force_left_eV_per_angstrom": 0.084, "dopants": {"Te": {"effective_coordination_number": 2.85, "oxygen_bond_angstrom": 1.888, "share_of_its_oxygens_on_Si": 0.2, "share_of_its_oxygens_on_Hf": 0.6}, "Ti": {"effective_coordination_number": 4.32, "oxygen_bond_angstrom": 1.845, "share_of_its_oxygens_on_Si": 0.45, "share_of_its_oxygens_on_Hf": 0.4}}, "Si_O_Si_bridges": 43, "oxygens_on_one_Si": 10, "O_O_bonds": 0}, "structure_from_the_learned_potentials": {"cell_angstrom": [10.5, 10.5, 29.0], "elements": "O O O O O O Si O Si Si Si O O O O O Si Si Si O O O O O O Si Si Si O O O Si O O O O Si O O O O Si O O O O Si Si O O Si Si O O Si O O O O O Si Si Si Si O O O Si O O O Si O O Hf O O Hf O Hf O O O Hf O Hf O O O O Hf O Hf Hf Hf Hf O O O O O O Hf O O O Hf O Hf O O O O Hf O O Hf Hf O O O Hf O O Hf O Hf O O O Hf Hf O O O Hf Hf O O O O Hf O O O Ti O Ti Ti O O Te O Ti O O Ti O O O O O O O Ti O O Te", "tags": "101110011011010001010010011000100001011110010000100011110011111001010101211122122221221112212111211211222111121122221212211221122111221221112221111111111111111111111111", "positions_angstrom": [[7.717, 2.693, 9.491], [5.072, 6.774, 6.332], [5.798, 5.862, 9.632], [7.746, 4.578, 11.381], [9.814, 10.181, 11.911], [7.881, 7.636, 5.995], [1.552, 8.604, 6.337], [5.81, 8.218, 10.821], [4.27, 5.346, 9.612], [4.148, 9.952, 6.17], [7.581, 9.46, 13.768], [3.417, 6.33, 10.565], [2.979, 3.093, 6.239], [3.772, 2.063, 12.313], [3.766, 5.393, 8.062], [9.77, 1.144, 8.426], [4.413, 2.364, 6.471], [5.224, 8.464, 12.338], [8.202, 1.289, 8.83], [4.192, 3.891, 10.34], [1.189, 4.68, 7.821], [5.832, 3.13, 6.163], [2.06, 0.218, 12.147], [2.469, 7.542, 7.202], [9.342, 5.638, 5.274], [1.924, 6.503, 11.135], [3.587, 0.565, 11.753], [9.357, 4.074, 5.72], [6.7, 7.83, 8.186], [0.802, 9.751, 7.201], [1.075, 6.562, 9.753], [0.252, 5.694, 8.682], [4.373, 0.968, 5.622], [9.897, 6.681, 7.681], [2.63, 5.498, 5.739], [8.066, 6.983, 10.327], [3.447, 0.871, 8.624], [7.431, 10.43, 15.068], [0.784, 9.781, 9.711], [6.116, 2.641, 11.642], [9.643, 5.992, 12.242], [7.42, 2.819, 6.442], [1.883, 1.278, 8.44], [4.614, 4.428, 12.966], [0.444, 3.66, 5.632], [4.423, 2.023, 8.059], [1.805, 4.212, 6.364], [0.62, 0.262, 8.44], [7.383, 10.473, 12.525], [3.784, 10.035, 7.762], [9.432, 7.019, 6.141], [6.34, 7.835, 6.609], [4.544, 9.939, 12.383], [9.69, 4.959, 9.693], [6.578, 7.281, 9.726], [1.576, 5.324, 12.241], [8.34, 2.939, 5.034], [7.462, 1.465, 7.376], [1.593, 7.909, 11.854], [3.789, 0.561, 10.156], [4.648, 3.325, 11.806], [8.828, 5.663, 10.881], [0.273, 5.384, 13.26], [3.541, 6.37, 6.787], [8.438, 3.956, 7.118], [7.953, 0.153, 9.964], [2.795, 9.296, 5.464], [7.549, 3.037, 11.048], [5.598, 9.187, 6.044], [8.669, 2.056, 11.735], [0.24, 7.899, 5.598], [8.486, 0.445, 11.49], [7.784, 3.098, 21.947], [10.116, 1.86, 16.273], [2.454, 6.523, 19.778], [2.978, 5.903, 15.178], [7.783, 10.1, 21.948], [3.945, 1.345, 22.445], [3.535, 10.275, 18.389], [1.28, 6.594, 23.54], [7.827, 1.347, 23.905], [10.312, 6.596, 22.146], [10.311, 3.096, 22.148], [7.581, 3.082, 19.872], [2.574, 4.844, 23.916], [1.28, 3.094, 23.54], [1.115, 8.157, 19.588], [3.653, 1.391, 20.354], [8.955, 3.238, 18.394], [7.827, 4.846, 23.903], [6.534, 3.093, 23.534], [3.578, 8.379, 20.236], [9.197, 4.845, 22.432], [2.326, 3.085, 19.858], [5.043, 4.661, 18.526], [7.444, 10.062, 19.903], [0.134, 1.344, 23.96], [3.699, 4.765, 20.274], [5.119, 4.052, 16.292], [5.388, 1.343, 23.966], [3.701, 3.046, 18.366], [0.494, 6.472, 14.446], [1.28, 10.093, 23.541], [0.133, 4.845, 23.962], [2.534, 6.598, 21.959], [6.411, 4.877, 20.069], [10.302, 4.81, 18.748], [8.945, 4.833, 20.343], [4.934, 1.407, 18.728], [10.31, 10.094, 22.149], [0.645, 10.229, 18.273], [0.953, 3.14, 18.313], [5.058, 10.094, 22.153], [6.534, 6.593, 23.534], [2.575, 1.348, 23.917], [5.387, 8.343, 23.965], [4.608, 8.504, 18.332], [9.197, 1.345, 22.433], [1.128, 1.371, 20.062], [2.532, 3.099, 21.957], [7.785, 6.598, 21.947], [7.608, 6.536, 19.774], [1.472, 5.948, 17.886], [2.575, 8.346, 23.914], [3.947, 8.344, 22.443], [8.296, 8.314, 16.592], [9.984, 8.55, 18.345], [5.387, 4.844, 23.965], [7.826, 8.346, 23.902], [1.16, 4.902, 20.203], [2.124, 10.068, 19.794], [10.21, 1.535, 18.523], [0.133, 8.343, 23.962], [5.058, 3.094, 22.153], [6.379, 1.302, 20.214], [6.534, 10.093, 23.535], [9.198, 8.344, 22.432], [8.541, 10.257, 18.122], [6.386, 8.159, 19.669], [8.899, 8.49, 20.208], [5.059, 6.593, 22.151], [3.945, 4.844, 22.444], [2.532, 10.1, 21.958], [4.106, 6.497, 18.512], [8.938, 1.316, 20.217], [9.568, 7.474, 15.207], [10.352, 3.944, 13.959], [6.95, 6.789, 16.269], [4.349, 5.92, 14.049], [6.391, 8.422, 13.475], [9.252, 6.57, 18.478], [5.782, 2.634, 15.332], [5.819, 6.24, 14.984], [0.925, 9.538, 11.456], [8.959, 8.639, 13.929], [4.212, 7.334, 12.879], [1.964, 6.917, 16.371], [6.235, 2.983, 18.41], [6.035, 10.156, 18.36], [5.647, 1.216, 16.564], [0.332, 7.995, 16.496], [7.756, 3.115, 15.328], [3.06, 8.127, 16.922], [5.862, 8.428, 16.613], [7.101, 9.812, 16.779], [8.482, 6.09, 15.461], [6.661, 5.984, 17.845], [9.399, 2.346, 14.663]]}, "structure_after_r2SCAN": {"cell_angstrom": [10.5, 10.5, 29.0], "elements": "O O O O O O Si O Si Si Si O O O O O Si Si Si O O O O O O Si Si Si O O O Si O O O O Si O O O O Si O O O O Si Si O O Si Si O O Si O O O O O Si Si Si Si O O O Si O O O Si O O Hf O O Hf O Hf O O O Hf O Hf O O O O Hf O Hf Hf Hf Hf O O O O O O Hf O O O Hf O Hf O O O O Hf O O Hf Hf O O O Hf O O Hf O Hf O O O Hf Hf O O O Hf Hf O O O O Hf O O O Ti O Ti Ti O O Te O Ti O O Ti O O O O O O O Ti O O Te", "tags": "101110011011010001010010011000100001011110010000100011110011111001010101211122122221221112212111211211222111121122221212211221122111221221112221111111111111111111111111", "positions_angstrom": [[7.737, 2.707, 9.469], [5.072, 6.774, 6.332], [5.813, 5.856, 9.622], [7.746, 4.586, 11.373], [9.829, 10.246, 11.903], [7.881, 7.636, 5.995], [1.552, 8.604, 6.337], [5.831, 8.216, 10.815], [4.278, 5.358, 9.611], [4.148, 9.952, 6.17], [7.619, 9.468, 13.744], [3.436, 6.371, 10.537], [2.979, 3.093, 6.239], [3.774, 2.062, 12.296], [3.766, 5.393, 8.062], [9.77, 1.144, 8.426], [4.413, 2.364, 6.471], [5.255, 8.466, 12.339], [8.202, 1.289, 8.83], [4.169, 3.903, 10.326], [1.189, 4.68, 7.821], [5.832, 3.13, 6.163], [2.076, 0.205, 12.136], [2.469, 7.542, 7.202], [9.342, 5.638, 5.274], [1.941, 6.513, 11.114], [3.602, 0.558, 11.746], [9.357, 4.074, 5.72], [6.7, 7.83, 8.186], [0.802, 9.751, 7.201], [1.086, 6.565, 9.733], [0.252, 5.694, 8.682], [4.373, 0.968, 5.622], [9.897, 6.681, 7.681], [2.63, 5.498, 5.739], [8.085, 6.98, 10.312], [3.447, 0.871, 8.624], [7.497, 10.452, 15.029], [0.788, 9.782, 9.711], [6.106, 2.637, 11.577], [9.672, 5.983, 12.221], [7.42, 2.819, 6.442], [1.883, 1.278, 8.44], [4.661, 4.422, 12.94], [0.444, 3.66, 5.632], [4.423, 2.023, 8.059], [1.805, 4.212, 6.364], [0.62, 0.262, 8.44], [7.386, 10.477, 12.503], [3.784, 10.035, 7.762], [9.432, 7.019, 6.141], [6.34, 7.835, 6.609], [4.57, 9.94, 12.37], [9.698, 4.953, 9.688], [6.592, 7.274, 9.728], [1.609, 5.316, 12.199], [8.34, 2.939, 5.034], [7.462, 1.465, 7.376], [1.598, 7.908, 11.842], [3.804, 0.555, 10.148], [4.647, 3.323, 11.782], [8.839, 5.661, 10.878], [0.318, 5.388, 13.233], [3.541, 6.37, 6.787], [8.438, 3.956, 7.118], [7.944, 0.16, 9.958], [2.795, 9.296, 5.464], [7.546, 3.052, 11.025], [5.598, 9.187, 6.044], [8.662, 2.079, 11.719], [0.24, 7.899, 5.598], [8.484, 0.471, 11.48], [7.822, 3.1, 21.895], [10.222, 1.881, 16.215], [2.517, 6.528, 19.736], [3.007, 5.864, 15.145], [7.822, 10.101, 21.896], [3.983, 1.346, 22.392], [3.593, 10.276, 18.328], [1.318, 6.595, 23.487], [7.866, 1.348, 23.852], [10.35, 6.597, 22.093], [10.349, 3.097, 22.095], [7.637, 3.088, 19.819], [2.613, 4.846, 23.863], [1.318, 3.095, 23.488], [1.176, 8.161, 19.549], [3.696, 1.381, 20.292], [9.019, 3.238, 18.347], [7.865, 4.847, 23.85], [6.573, 3.094, 23.482], [3.635, 8.388, 20.177], [9.236, 4.846, 22.38], [2.382, 3.097, 19.805], [5.099, 4.669, 18.475], [7.504, 10.067, 19.854], [0.172, 1.346, 23.908], [3.753, 4.77, 20.216], [5.203, 4.027, 16.215], [5.426, 1.345, 23.913], [3.761, 3.052, 18.315], [0.549, 6.498, 14.39], [1.319, 10.094, 23.488], [0.171, 4.847, 23.909], [2.572, 6.599, 21.906], [6.461, 4.893, 20.011], [10.359, 4.818, 18.704], [8.997, 4.836, 20.284], [4.996, 1.413, 18.682], [10.348, 10.095, 22.097], [0.708, 10.232, 18.228], [1.017, 3.156, 18.262], [5.096, 10.095, 22.1], [6.572, 6.594, 23.481], [2.613, 1.349, 23.864], [5.425, 8.344, 23.913], [4.667, 8.506, 18.283], [9.236, 1.346, 22.38], [1.181, 1.384, 20.008], [2.571, 3.1, 21.905], [7.823, 6.599, 21.895], [7.668, 6.536, 19.724], [1.537, 5.967, 17.844], [2.613, 8.348, 23.862], [3.985, 8.345, 22.39], [8.331, 8.324, 16.506], [10.06, 8.548, 18.318], [5.425, 4.845, 23.913], [7.865, 8.347, 23.85], [1.212, 4.914, 20.154], [2.192, 10.084, 19.744], [10.282, 1.542, 18.48], [0.171, 8.344, 23.91], [5.096, 3.095, 22.1], [6.432, 1.307, 20.159], [6.573, 10.094, 23.482], [9.236, 8.345, 22.38], [8.598, 10.247, 18.058], [6.448, 8.149, 19.608], [8.957, 8.491, 20.156], [5.097, 6.594, 22.098], [3.983, 4.845, 22.392], [2.571, 10.102, 21.906], [4.17, 6.503, 18.465], [8.987, 1.308, 20.154], [9.616, 7.497, 15.157], [10.416, 3.957, 13.949], [7.006, 6.798, 16.214], [4.381, 5.909, 14.027], [6.427, 8.428, 13.468], [9.312, 6.576, 18.414], [5.882, 2.611, 15.286], [5.864, 6.237, 14.934], [0.919, 9.541, 11.465], [9.01, 8.658, 13.859], [4.238, 7.334, 12.869], [2.01, 6.922, 16.326], [6.294, 2.995, 18.362], [6.087, 10.149, 18.326], [5.761, 1.214, 16.533], [0.382, 7.991, 16.46], [7.836, 3.095, 15.302], [3.122, 8.121, 16.855], [5.916, 8.431, 16.564], [7.147, 9.826, 16.743], [8.541, 6.105, 15.386], [6.731, 5.979, 17.775], [9.477, 2.349, 14.627]]}, "run_times": ["melt and quench of 2 cells with the learned potential PET-MAD, 64 runs (168 atoms): 2,744 to 5,994 s each on 4 vCPUs (AMD EPYC, Intel Xeon).", "r²SCAN relaxation, 128 runs (168 atoms): 97 to 1,153 s each on 16 vCPUs (AMD EPYC, Intel Xeon).", "HSE06 single point, 4 runs (168 atoms): 422 to 689 s each on 16 vCPUs (AMD EPYC, Intel Xeon)."]}